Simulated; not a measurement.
{"material": "Ni(111) on Al₂O₃(100) (β-gallia structure)", "family": "metal films on oxides and halides", "design": {"metal": "Ni(111)", "substrate": "theta-Al2O3(100)"}, "interface": "Ni(111) on Al₂O₃(100) (β-gallia structure)", "metal_structure": "fcc", "model": "A clean film on a clean face, at 0 K. It is strained to a common cell with at least six of its atoms to a layer, and never to a smaller one or a multiple of that, even where the two lattices match, so it usually meets the face at many different sites. The work of adhesion is the work to part them, or twice the metal's surface energy if that is less. The contact angle follows from it by the Young–Dupré equation.", "method": "r²SCAN+rVV10 with PAW at 450 eV, in the DFT code. The learned potential PET-MAD searched for the face's reconstruction and the film's placing, and DFT relaxed the lowest that it found, with the ceramic's lower half held and the film's outer layers rigid. There is no dipole correction. Each material's crystal and surface energy, and an insulator's band edges, were calculated once beforehand, and aren't among this design's timed runs.", "check_against_measurements": {"summary": "The work of adhesion was compared with published wetting, mostly read at second hand (Harding 1970, Ogino 1973, Li 1992, Gladkikh 2015, and others). Nearly all is of liquid drops, whose works were divided by 0.78, the median ratio of the liquids' measured tensions to the calculated surface energies. On 46 pairs, changes were 0.73 J/m² off, against 0.84 for predicting none, but changes of substrate alone were no better than predicting none, and Fe, Co and Ni on silica came out about 1 J/m² too low. So the least change is supported only for a change of metal. A single contact angle, fitted to all pairs, does better, at 0.60. Pairs that reacted in the laboratory were left out, though some are allowed here, such as Ti on MgO. The angle was not scored, and the height and the barrier are unchecked. Three pairs that were found later, on Y₂O₃ and BaTiO₃, were missed by 0.4 to 0.6 J/m², and leave those figures nearly as they are. Only 16 of the listed crystals were compared, so the rest are unchecked, as are films of Sb, Bi and compounds.", "properties": {"work of adhesion": {"bar": "missed, with an error in a change of 0.73 J/m² where at most 0.45 was allowed, and 73% of signs right where 80% were needed", "least_change_taken_as_resolved": "0.8 J/m²"}}, "failed": {"a work of adhesion's change between two substrates": "an error in a change of 0.68 J/m², against a bar of 0.45 and 0.60 for predicting no change"}}, "known_limit": "The work to part is the strained film's, while the metal's surface energy is the unstrained one. The contact angle, the cap on the work of adhesion and any interface energy therefore mix the two, and may be biased where the strain changes the film's area by over 5%, as it does in this cell. The size of that bias wasn't calculated.", "warnings": ["The pair was screened for reactions by a potential with no spin, which can miss this metal's."], "work_of_adhesion_J_per_m2": 0.82, "work_to_part_J_per_m2": 0.82, "work_to_part_before_sides_relax_J_per_m2": 1.13, "work_to_part_by_PET_MAD_J_per_m2": 0.48, "given_back_as_sides_relax_J_per_m2": {"film": 0.16, "ceramic": 0.15}, "contact_angle_degrees": 132, "metal_surface_energy_J_per_m2": 2.47, "ceramic_surface_energy_mean_of_both_faces_J_per_m2": 1.01, "first_layer_above_highest_ceramic_atom_angstrom": 2.3, "first_layer_to_nearest_ceramic_atom": {"Ni–O": {"least_angstrom": 2.18, "mean_angstrom": 2.61, "film_atoms": 10, "film_atoms_near_the_least": 4, "near_means_within_angstrom": 0.35}, "Ni–Al": {"least_angstrom": 2.59, "mean_angstrom": 3.02, "film_atoms": 10, "film_atoms_near_the_least": 5, "near_means_within_angstrom": 0.35}}, "in_the_top_angstrom_of_a_cell_of_the_bare_face": "2 O and 2 Al", "area_angstrom2": 48.9, "film_principal_strains": [-0.0051, -0.0553], "angle_as_laid_between_film_shortest_in_plane_bond_and_face_shortest_repeat_degrees": 13.6, "k_mesh": [4, 3, 1], "electron_barrier_with_HSE06_edges_eV": 2.67, "ceramic_HSE06_gap_on_its_mesh_eV": 6.62, "barrier_range_over_the_middle_atoms_eV": 0.22, "barrier_definition": "The bulk's HSE06 conduction edge, lined up on the electrostatic potential at the slab's middle atoms, less the slab's r²SCAN+rVV10 Fermi level. The range is the span of those atoms' line-ups. That span is between single sites of a thin, relaxed slab, and isn't the mean's error. In 173 test designs the innermost atoms alone moved the mean by at most about 0.25 eV.", "bulk_HSE06_and_r2SCAN_edges_seconds_on_16_CPUs": 48, "crystals": ["Al₂O₃ is indexed in C2/m, with a = 11.780 Å, b = 2.905 Å, c = 5.611 Å, β = 104.1°, as DFT relaxed it. It started from the Crystallography Open Database's entry 1200005, which PET-MAD relaxed first."], "structure_relaxed_by_PET_MAD": {"cell_angstrom": [[2.905, 5.611, 0.0], [-5.81, 5.611, 0.0], [0.0, 0.0, 28.945]], "elements": ["O", "O", "O", "O", "O", "O", "Al", "Al", "Al", "Al", "Al", "Al", "O", "O", "O", "O", "O", "O", "Al", "Al", "Al", "Al", "Al", "Al", "O", "O", "O", "O", "O", "O", "O", "O", "O", "O", "O", "O", "Al", "Al", "Al", "Al", "Al", "Al", "O", "O", "O", "O", "O", "O", "Al", "Al", "Al", "Al", "Al", "Al", "O", "O", "O", "O", "O", "O", "Ni", "Ni", "Ni", "Ni", "Ni", "Ni", "Ni", "Ni", "Ni", "Ni", "Ni", "Ni", "Ni", "Ni", "Ni", "Ni", "Ni", "Ni", "Ni", "Ni", "Ni", "Ni", "Ni", "Ni", "Ni", "Ni", "Ni", "Ni", "Ni", "Ni", "Ni", "Ni", "Ni", "Ni", "Ni", "Ni", "Ni", "Ni", "Ni", "Ni"], "positions_angstrom": [[-2.905, 8.298, 5.5], [-0.0, 2.686, 5.5], [0.0, 8.298, 5.5], [-2.905, 5.85, 5.529], [0.0, 0.238, 5.529], [0.0, 5.85, 5.529], [-1.452, 7.078, 5.748], [-4.357, 7.078, 5.748], [-1.452, 1.467, 5.748], [-2.905, 9.872, 6.349], [-0.0, 4.261, 6.349], [-2.905, 4.261, 6.349], [-4.357, 4.24, 7.364], [1.452, 4.24, 7.364], [-1.453, 4.24, 7.364], [-1.453, 7.108, 7.562], [-4.357, 7.108, 7.562], [-1.453, 1.496, 7.562], [-2.905, 7.07, 8.522], [-0.0, 1.459, 8.522], [-0.0, 7.07, 8.522], [-4.357, 4.338, 9.262], [1.452, 4.338, 9.262], [-1.452, 4.338, 9.262], [-2.905, 11.127, 9.298], [0.0, 5.516, 9.298], [-2.905, 5.516, 9.298], [-2.905, 8.594, 9.436], [-0.0, 2.982, 9.436], [-2.905, 2.982, 9.436], [-1.451, 9.777, 11.214], [1.451, 4.162, 11.208], [-1.451, 4.164, 11.212], [-1.454, 7.249, 11.339], [-4.358, 7.25, 11.335], [-1.451, 1.641, 11.328], [-2.906, 8.426, 11.352], [-0.0, 2.816, 11.354], [-2.905, 2.816, 11.352], [-1.453, 5.69, 12.136], [-4.354, 5.697, 12.137], [1.454, 5.695, 12.116], [-2.904, 5.66, 13.136], [-0.007, 0.045, 13.12], [0.008, 5.67, 13.121], [-2.906, 8.531, 13.248], [-0.0, 2.916, 13.257], [-2.903, 2.912, 13.249], [-1.453, 8.499, 14.213], [1.454, 2.881, 14.232], [-1.454, 2.898, 14.233], [-2.904, 5.69, 15.018], [0.005, 0.085, 14.98], [-0.005, 5.684, 14.981], [-1.432, 6.969, 15.113], [-4.358, 6.917, 15.026], [1.436, 6.942, 15.102], [-4.38, 4.406, 15.142], [1.469, 4.437, 15.128], [-1.447, 4.457, 15.066], [-6.399, 10.724, 17.469], [-7.007, 12.961, 17.227], [-9.305, 13.529, 17.442], [-5.213, 14.685, 17.44], [-7.52, 15.263, 17.208], [-4.089, 10.155, 17.225], [-5.808, 16.908, 17.548], [-8.126, 17.486, 17.468], [-4.633, 12.451, 17.233], [-2.898, 14.102, 17.508], [-5.347, 9.813, 19.437], [-5.939, 12.067, 19.358], [-8.25, 12.625, 19.444], [-4.214, 13.721, 19.436], [-6.548, 14.291, 19.342], [-8.842, 14.874, 19.337], [-4.782, 15.968, 19.487], [-7.125, 16.524, 19.458], [-3.645, 11.485, 19.365], [-7.679, 18.782, 19.476], [-4.342, 8.864, 21.443], [-4.923, 11.108, 21.443], [-7.247, 11.67, 21.443], [-3.18, 12.792, 21.443], [-5.504, 13.353, 21.443], [-7.828, 13.914, 21.443], [-3.761, 15.036, 21.443], [-6.085, 15.598, 21.443], [-8.409, 16.159, 21.443], [-6.666, 17.842, 21.443], [-6.279, 10.734, 23.445], [-6.86, 12.979, 23.445], [-9.184, 13.54, 23.445], [-5.117, 14.662, 23.445], [-7.441, 15.224, 23.445], [-3.955, 10.173, 23.445], [-5.698, 16.907, 23.445], [-8.022, 17.468, 23.445], [-4.536, 12.418, 23.445], [-2.793, 14.101, 23.445]]}, "structure_relaxed_by_DFT": {"cell_angstrom": [[2.905, 5.611, 0.0], [-5.81, 5.611, 0.0], [0.0, 0.0, 28.945]], "elements": ["O", "O", "O", "O", "O", "O", "Al", "Al", "Al", "Al", "Al", "Al", "O", "O", "O", "O", "O", "O", "Al", "Al", "Al", "Al", "Al", "Al", "O", "O", "O", "O", "O", "O", "O", "O", "O", "O", "O", "O", "Al", "Al", "Al", "Al", "Al", "Al", "O", "O", "O", "O", "O", "O", "Al", "Al", "Al", "Al", "Al", "Al", "O", "O", "O", "O", "O", "O", "Ni", "Ni", "Ni", "Ni", "Ni", "Ni", "Ni", "Ni", "Ni", "Ni", "Ni", "Ni", "Ni", "Ni", "Ni", "Ni", "Ni", "Ni", "Ni", "Ni", "Ni", "Ni", "Ni", "Ni", "Ni", "Ni", "Ni", "Ni", "Ni", "Ni", "Ni", "Ni", "Ni", "Ni", "Ni", "Ni", "Ni", "Ni", "Ni", "Ni"], "positions_angstrom": [[-2.905, 8.298, 5.5], [0.0, 2.686, 5.5], [0.0, 8.298, 5.5], [-2.905, 5.85, 5.529], [0.0, 0.238, 5.529], [0.0, 5.85, 5.529], [-1.452, 7.078, 5.748], [-4.357, 7.078, 5.748], [-1.452, 1.467, 5.748], [-2.905, 9.872, 6.349], [-0.0, 4.261, 6.349], [-2.905, 4.261, 6.349], [-4.357, 4.24, 7.364], [1.452, 4.24, 7.364], [-1.453, 4.24, 7.364], [-1.453, 7.108, 7.562], [-4.357, 7.108, 7.562], [-1.453, 1.496, 7.562], [-2.905, 7.07, 8.522], [-0.0, 1.459, 8.522], [-0.0, 7.07, 8.522], [-4.357, 4.338, 9.262], [1.452, 4.338, 9.262], [-1.452, 4.338, 9.262], [-2.905, 11.127, 9.298], [0.0, 5.516, 9.298], [-2.905, 5.516, 9.298], [-2.905, 8.594, 9.436], [0.0, 2.982, 9.436], [-2.905, 2.982, 9.436], [-1.451, 9.777, 11.198], [1.451, 4.162, 11.193], [-1.453, 4.165, 11.197], [-1.454, 7.247, 11.316], [-4.358, 7.248, 11.315], [-1.452, 1.64, 11.307], [-2.905, 8.424, 11.361], [-0.0, 2.814, 11.363], [-2.906, 2.814, 11.361], [-1.457, 5.694, 12.126], [-4.354, 5.699, 12.127], [1.452, 5.697, 12.105], [-2.905, 5.664, 13.114], [-0.008, 0.05, 13.092], [0.006, 5.67, 13.093], [-2.906, 8.53, 13.23], [-0.001, 2.916, 13.237], [-2.904, 2.913, 13.231], [-1.453, 8.505, 14.208], [1.454, 2.89, 14.22], [-1.455, 2.899, 14.222], [-2.906, 5.694, 14.991], [0.006, 0.092, 14.941], [-0.007, 5.685, 14.942], [-1.432, 6.962, 15.078], [-4.361, 6.927, 15.014], [1.438, 6.938, 15.071], [-4.38, 4.424, 15.106], [1.466, 4.45, 15.097], [-1.45, 4.459, 15.052], [-6.391, 10.732, 17.505], [-6.98, 12.964, 17.247], [-9.283, 13.533, 17.478], [-5.205, 14.686, 17.469], [-7.513, 15.257, 17.237], [-4.075, 10.159, 17.262], [-5.798, 16.914, 17.579], [-8.115, 17.483, 17.51], [-4.616, 12.447, 17.261], [-2.887, 14.105, 17.539], [-5.348, 9.804, 19.478], [-5.936, 12.049, 19.397], [-8.249, 12.617, 19.485], [-4.208, 13.718, 19.468], [-6.53, 14.286, 19.378], [-8.839, 14.855, 19.378], [-4.779, 15.966, 19.526], [-7.116, 16.522, 19.498], [-3.626, 11.477, 19.405], [-7.678, 18.778, 19.515], [-4.349, 8.859, 21.495], [-4.93, 11.104, 21.495], [-7.254, 11.665, 21.495], [-3.187, 12.787, 21.495], [-5.511, 13.348, 21.495], [-7.835, 13.909, 21.495], [-3.768, 15.032, 21.495], [-6.092, 15.593, 21.495], [-8.416, 16.154, 21.495], [-6.673, 17.837, 21.495], [-6.286, 10.73, 23.496], [-6.867, 12.974, 23.496], [-9.191, 13.535, 23.496], [-5.124, 14.658, 23.496], [-7.448, 15.219, 23.496], [-3.962, 10.168, 23.496], [-5.705, 16.902, 23.496], [-8.029, 17.463, 23.496], [-4.543, 12.413, 23.496], [-2.8, 14.096, 23.496]]}, "run_times": ["search of a film's placings with PET-MAD (100 atoms): 52 s on 16 vCPUs (Intel Xeon).", "r²SCAN+rVV10 relaxation of a slab, 5 runs (40 to 100 atoms): 33 to 390 s each on 16 vCPUs (AMD EPYC).", "r²SCAN+rVV10 levels of a slab (100 atoms): 127 s on 16 vCPUs (AMD EPYC)."]}